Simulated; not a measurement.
{"formula": "LaRhSb", "space_group": "Pnma", "property": "relaxed structure and formation energy", "method": {"name": "r²SCAN", "program": "dft", "known_error": "On compounds other than oxides and halides in our tests, it missed measured formation enthalpies by 0.06 eV per atom and volumes by 1.6% on average. Its competing phases and elements may have used any of our builds. Put on one zero, their energies agreed within 0.13 meV per atom in nine of ten, but about one magnetic run in fifty ended in another state."}, "notes": ["A learned potential took the relaxation's first steps, and DFT finished it. No distortion of lower symmetry was looked for, except any that an order of spins or orbitals brings, so the crystal may be unstable against one.", "The values with spin–orbit coupling rest on a further run, with no atom moved. All the others leave it out.", "The hull is built from a list of measured and predicted phases of these elements, in the same method. Most of those were relaxed by a learned potential and then loosely by DFT, which in a few left the potential's cell as it was.", "In our tests the cohesive energies of 22 transition metals missed by 0.4 eV per atom on average, and a compound carries its elements' errors in proportion.", "The states at the Fermi level are averaged over about 0.1 eV.", "The formation energy is relative to double hcp La, fcc Rh and rhombohedral Sb.", "The relaxed crystal is itself among the listed phases, one from the Materials Project."], "structure": {"cell": {"a": 7.614, "b": 4.686, "c": 7.905}, "sites": [["La", "4c", 0.0177, 0.25, 0.1972], ["Rh", "4c", 0.3066, 0.25, 0.9142], ["Sb", "4c", 0.1842, 0.25, 0.5889]], "relaxed_in": "r²SCAN", "before_relaxation": {"source": "a calculated one from the Materials Project", "space_group": "Pnma", "cell": {"a": 7.596, "b": 4.686, "c": 7.918}, "sites": [["La", "4c", 0.0173, 0.25, 0.197], ["Rh", "4c", 0.3063, 0.25, 0.9139], ["Sb", "4c", 0.1839, 0.25, 0.5883]]}}, "values": {"formation_energy_eV_per_atom": -1.101, "energy_above_hull_meV_per_atom": 0, "cohesive_energy_eV_per_atom": 5.07, "band_gap_eV": 0.0, "states_at_fermi_level_per_eV_per_atom": 0.74, "unenhanced_sommerfeld_coefficient_mJ_per_K2_per_mol_of_atoms": 1.74, "density_g_per_cm3": 8.56, "volume_Å3_per_atom": 23.51, "magnetic_order": "none", "formation_energy_with_spin_orbit_eV_per_atom": -1.099, "band_gap_with_spin_orbit_eV": 0.0, "states_at_fermi_level_with_spin_orbit_per_eV_per_atom": 0.75, "dimensions_of_bonding": 3, "is_polar": false, "nearest_neighbours_Å": {"Rh–Sb": 2.72, "La–Rh": 3.14}, "neighbours": {"La": "6 Rh at 3.14 to 3.52 Å, 6 Sb at 3.27 to 3.40 Å and 4 La (2 at 3.90 and 2 at 3.91 Å)", "Rh": "4 Sb (2 at 2.72, 1 at 2.73 and 1 at 2.88 Å) and 6 La at 3.14 to 3.52 Å", "Sb": "4 Rh (2 at 2.72, 1 at 2.73 and 1 at 2.88 Å) and 6 La at 3.27 to 3.40 Å"}, "shortest_distances_of_other_pairs_Å": {"Sb–Sb": 3.92}, "lowest_mixture_of_other_formulas": [{"formula": "LaSb", "space_group": "Fm-3m", "share_of_atoms": 0.4, "formation_energy_eV_per_atom": -1.534, "structure_is_from": "the Materials Project"}, {"formula": "LaRh3Sb2", "space_group": "C2/m", "share_of_atoms": 0.4, "formation_energy_eV_per_atom": -0.821, "structure_is_from": "Alexandria"}, {"formula": "LaRh2", "space_group": "Fd-3m", "share_of_atoms": 0.2, "formation_energy_eV_per_atom": -0.731, "structure_is_from": "the Materials Project"}], "energy_above_that_mixture_meV_per_atom": -12}, "measured": ["Measured: Sommerfeld coefficient 2.57 mJ/(K²·mol of atoms).", "Measured: band gap 0 eV (a metal, no gap)."], "notes_on_the_results": {"notes": ["Learned potentials relaxed some other structures of this formula and put them higher, and DFT didn't calculate them, so one may still be lower. The nearest is in space group I4_1md, and is estimated to lie about 25 meV per atom higher.", "No lower state came from starting with parallel or opposed spins."]}, "run_times": {"relaxation_and_ground_state": ["r²SCAN single point, 11 runs (spin-polarised): from 12 s (12 atoms, 45 k-points) to 62 s (12 atoms, 128 k-points, light settings) on 4 vCPUs, summing to 6.0 min.", "r²SCAN single point, 4 runs: from 4 s (12 atoms, 128 k-points, light settings) to 29 s (24 atoms, 64 k-points, spin-polarised, light settings) on 16 vCPUs, summing to 52 s.", "r²SCAN single point, 2 runs (12 atoms, 128 k-points, spin-polarised, light settings): 3 s each on one H100 GPU.", "r²SCAN relaxation (12 atoms, 144 k-points, 6 steps): 21 s on 4 vCPUs (AMD EPYC 9R45).", "r²SCAN relaxation (12 atoms, 320 k-points, 5 steps): 4 s on one H100 GPU.", "r²SCAN single point with band energies (12 atoms, 160 k-points, bands at 141 k-points): 36 s on 4 vCPUs (AMD EPYC 9R45).", "r²SCAN single point with density of states (12 atoms, 72 k-points, 576-point k-mesh for the density of states): 21 s on 4 vCPUs (AMD EPYC 9R45).", "r²SCAN+SOC single point with density of states (12 atoms, 72 k-points, 576-point k-mesh for the density of states): 31 s on 16 vCPUs (AMD EPYC).", "Together these used 51 vCPU-minutes and 10 s of an H100."]}}